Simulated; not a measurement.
{"formula": "BaCrV2O8", "space_group": "P-3m1", "property": "orbital make-up of the electronic states", "method": {"name": "r²SCAN+U (U = 1 eV on Cr and 1 eV on V), with Löwdin's projections of the states", "program": "our DFT code", "known_error": "In our tests on eleven compounds of Cr to Ni, VASP's U, which acts on other orbitals than our DFT code's, gave the d states 1 to 9 points more of the valence edge, in one made the lowest empty state another band's, and moved the d states' centre up by up to 0.4 eV and the anion's p down by up to 0.6 in the five where those were compared, while another choice of orbitals often changes a share by 10 to 60% of itself."}, "notes": ["Our DFT code projects the states on free atoms' orbitals, made orthogonal by Löwdin's method, and our own script averages over energy, so counts and shares are approximate.", "A shell's centre is the mean energy of the middle 80% of its filled states, over all its element's atoms, and its marks are the means around their 10% and 90% points. Its count includes its share of the bonds, so a formally empty shell has one too.", "What a shell has below the lowest energy that is counted, as in the 2s bands of N, O and F, is left out, so its count can be short.", "Energies are from the valence-band top, and states are counted down to −12 eV, or −17 for Ba 5p. A shell may have gaps between its marks, so its centre is a mean and needn't be a level. Weight in a distant band can pull a mark far out, and the centre too.", "The U lowers the filled states of the shell that it acts on and raises the empty ones, so these figures depend on its size.", "The shares of the highest filled and the lowest empty state are means over any states that are degenerate with them. Those within 0.3 eV can differ, since a flatter band nearby can outweigh that state.", "The rest of the states lies in shells that aren't named, such as most elements' outer s, or in no orbital, as between the atoms. Most metals' empty p shells aren't projected on, so their neighbours' counts and shares take in part of that weight.", "The empty d shell of Ba is projected on for the shares, and not for the counts.", "The d shell of Ba is wide enough to take in part of the neighbours' states, so its weight in the filled states can be too high.", "These states are calculated without spin–orbit coupling, which would split Ba 5p.", "The remaining notes are on the crystal's structure and ground state.", "r²SCAN+U can choose the wrong magnetic order, or give one to a crystal that really has none."], "caution": "The crystal's structure or ground state is in some doubt; see the notes after the results.", "structure": {"cell": {"a": 5.452, "c": 7.039}, "sites": [["Ba", "1a", 0, 0, 0], ["Cr", "1b", 0, 0, 0.5], ["V", "2d", "1/3", "2/3", 0.2662], ["O", "2d", "1/3", "2/3", 0.032], ["O", "6i", 0.1588, 0.8412, 0.3379]], "relaxed_in": "r²SCAN+U (U = 1 eV on Cr and 1 eV on V)", "starting_structure": "a calculated one from the Alexandria database"}, "values": {"filled_shells": {"Ba 5p": {"electrons_per_atom": 5.9, "centre_eV": -10.7, "lower_mark_eV": -10.8, "upper_mark_eV": -10.0}, "Cr 3d": {"electrons_per_atom": 3.8, "centre_eV": -3.31, "lower_mark_eV": -5.1, "upper_mark_eV": -0.2}, "V 3d": {"electrons_per_atom": 2.9, "centre_eV": -3.5, "lower_mark_eV": -5.0, "upper_mark_eV": -2.1}, "O 2p": {"electrons_per_atom": 4.8, "centre_eV": -2.62, "lower_mark_eV": -4.8, "upper_mark_eV": -0.8}}, "shares_within_0.3_eV_of_the_valence_band_top_percent": {"O 2p": 51, "Cr 3d": 41, "V 3d": 4, "Ba 5d": 1, "the rest": 3}, "shares_within_0.3_eV_of_the_conduction_band_bottom_percent": {"Cr 3d": 60, "O 2p": 32, "V 3d": 4, "Ba 5d": 1, "the rest": 3}, "shares_of_the_highest_filled_state_percent": {"O 2p": 52, "Cr 3d": 40, "V 3d": 3, "Ba 5d": 1, "the rest": 3}, "shares_of_the_lowest_empty_state_percent": {"Cr 3d": 61, "O 2p": 30, "V 3d": 5, "Ba 5d": 1, "the rest": 3}}, "ground_state": {"method": "r²SCAN+U", "program": "our DFT code", "energy_above_hull_meV_per_atom": 53, "magnetic_order": "antiferromagnetic"}, "notes_on_the_results": {"notes": ["The highest energy at which Ba 5p holds most of the states is −10.59 eV, and the next band begins 5.20 eV above that.", "The remaining notes are on the crystal's structure and ground state.", "The electrons with a U may settle in several states, and this is the lowest that a search found in this cell.", "In our tests on oxides of tetravalent or pentavalent Cr, so narrow a gap in r²SCAN with a U was typically a quarter of HSE06's. So it may be several times too narrow, though the only one that we could set against measurement was too wide."]}, "run_times": {"this_property": ["Our DFT code, r²SCAN+U single point with density of states, 2 runs (24 atoms, 6×6×6 k-mesh, 12×12×12 k-mesh for the density of states, spin-polarised): 3.2 to 3.5 min each on 16 vCPUs (AMD EPYC).", "Of these, the runs added for the analysis of the shells (methods run: r²SCAN+U) used 51 vCPU-minutes.", "Of these, the runs added for the analysis of the band edges (methods run: r²SCAN+U) used 55 vCPU-minutes.", "A calculation may also rest on runs that weren't added for it."]}}